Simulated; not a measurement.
{"formula": "Na2Li2NiTeO6", "space_group": "C2", "property": "orbital make-up of the electronic states", "method": {"name": "r²SCAN+U (U = 2.4 eV on Ni), with Löwdin's projections of the states", "program": "our DFT code", "known_error": "In our tests on eleven compounds of Cr to Ni, VASP's U, which acts on other orbitals than our DFT code's, gave the d states 1 to 9 points more of the valence edge, in one made the lowest empty state another band's, and moved the d states' centre up by up to 0.4 eV and the anion's p down by up to 0.6 in the five where those were compared, while another choice of orbitals often changes a share by 10 to 60% of itself."}, "notes": ["Our DFT code projects the states on free atoms' orbitals, made orthogonal by Löwdin's method, and our own script averages over energy, so counts and shares are approximate.", "A shell's centre is the mean energy of the middle 80% of its filled states, over all its element's atoms, and its marks are the means around their 10% and 90% points. Its count includes its share of the bonds, so a formally empty shell has one too.", "What a shell has below the lowest energy that is counted, as in the 2s bands of N, O and F, is left out, so its count can be short.", "Energies are from the valence-band top, and states are counted down to −12 eV, or −17 for Te 5s. A shell may have gaps between its marks, so its centre is a mean and needn't be a level. Weight in a distant band can pull a mark far out, and the centre too.", "The U lowers the filled states of the shell that it acts on and raises the empty ones, so these figures depend on its size.", "The shares of the highest filled and the lowest empty state are means over any states that are degenerate with them. Those within 0.3 eV can differ, since a flatter band nearby can outweigh that state.", "These states are calculated without spin–orbit coupling, which would split Te 5p.", "The remaining notes are on the crystal's structure and ground state.", "In our tests on oxides of divalent Mn or Ni, the gap in r²SCAN with a U was mostly too narrow, by up to 1.8 eV.", "r²SCAN+U can choose the wrong magnetic order, or give one to a crystal that really has none."], "caution": "Some of these results are doubtful; see the notes after them.", "values": {"filled_shells": {"Ni 3d": {"electrons_per_atom": 8.2, "centre_eV": -2.49, "lower_mark_eV": -4.8, "upper_mark_eV": -0.7}, "Te 5s": {"electrons_per_atom": 0.7, "centre_eV": -9.25, "lower_mark_eV": -9.4, "upper_mark_eV": -9.1}, "Te 5p": {"electrons_per_atom": 1.3, "centre_eV": -5.35, "lower_mark_eV": -5.7, "upper_mark_eV": -3.9}, "O 2p": {"electrons_per_atom": 5.2, "centre_eV": -2.44, "lower_mark_eV": -5.3, "upper_mark_eV": -0.8}}, "shares_within_0.3_eV_of_the_valence_band_top_percent": {"O 2p": 78, "Ni 3d": 20, "the rest": 2}, "shares_within_0.3_eV_of_the_conduction_band_bottom_percent": {"O 2p": 32, "Te 5s": 17, "Ni 3d": 1, "the rest": 50}, "shares_of_the_highest_filled_state_percent": {"O 2p": 78, "Ni 3d": 20, "the rest": 2}, "shares_of_the_lowest_empty_state_percent": {"O 2p": 28, "Te 5s": 15, "Ni 3d": 1, "the rest": 56}}, "structure": {"cell": {"a": 5.369, "b": 9.249, "c": 5.447, "beta": 112.53}, "sites": [["Na", "2a", 0, 0, 0], ["Na", "2b", 0, 0.4876, 0.5], ["Li", "2a", 0, 0.3247, 0], ["Li", "2a", 0, 0.6689, 0], ["Ni", "2b", 0, 0.1541, 0.5], ["Te", "2b", 0, 0.8203, 0.5], ["O", "4c", 0.2146, 0.8044, 0.283], ["O", "4c", 0.2204, 0.9746, 0.7215], ["O", "4c", 0.2487, 0.1813, 0.2685]], "relaxed_in": "r²SCAN+U (U = 2.4 eV on Ni)", "starting_structure": "a calculated one from the Open Quantum Materials Database"}, "ground_state": {"method": "r²SCAN+U", "program": "our DFT code", "energy_above_hull_meV_per_atom": 30, "magnetic_order": "antiferromagnetic"}, "notes_on_the_results": {"notes": ["The rest of the states lies in shells that aren't named, such as most elements' outer s, or in no orbital, as between the atoms. At the conduction-band bottom it is so large that the named shells are a poor description. Most metals' empty p shells aren't projected on, so their neighbours' counts and shares take in part of that weight."]}, "run_times": {"this_property": ["Our DFT code, r²SCAN+U single point with density of states (24 atoms, 75 k-points, 847-point k-mesh for the density of states, spin-polarised): 2.2 min on 16 vCPUs (AMD EPYC)."]}}